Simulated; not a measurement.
{"molecule": "Ti(NH2)3", "what": "The cross section and rate for the ionisation of triamidotitanium by electrons, with its polarisability, in the gas", "formula": "H6N3Ti", "ligands": {"NH2": "amido"}, "about": "Each species is calculated as one molecule in vacuum, in its lowest form found. Molecules are chosen to fill series, and some have never been made.", "series": ["The ions of M(NH2)3, in the gas", "The ions of Ti(NH2)2X, in the gas", "The ions of TiX3, in the gas", "The ions of TiF₃₋ₙ(NH2)ₙ, in the gas", "The ions of TiCl₃₋ₙ(NH2)ₙ, in the gas", "The ions of Ti(NH2)ₙ, in the gas", "The ions of Ti(NH2)₃₋ₙ(NMe2)ₙ, in the gas"], "method": {"structure": "The lowest form found of the neutral, a doublet, from starts that the learned potential OrbMol-v2 proposed. It was relaxed in ωB97X-D3(BJ), in PySCF.", "cross_section": "The binary-encounter-Bethe (BEB) model of Kim and Rudd (Phys. Rev. A 50, 3954), a formula with no fitted constant, on the binding and kinetic energies of Hartree–Fock orbitals from PySCF 2.15.1. Those are in def2-TZVP. The level with the largest share (95%) of the orbital that ωB97X-D3(BJ)'s ion lacks is moved to ωB97M-V's vertical ionisation energy, as is any that lies above that, and the others keep Hartree–Fock's energies, which are often too deep. The rates depend strongly on those levels, so they're rougher than the peak. It's the total over all the ions that a collision gives, but leaves out excitation followed by autoionisation. Orbitals of like energies are listed together. Atoms beyond Ne have that basis uncontracted, and SBKJC core potentials, after Huo and Kim (Chem. Phys. Lett. 319, 576). Ionisation from those cores is left out.", "on_G₀W₀'s_levels": "The same sum, on ωB97X-D3(BJ)'s orbitals in that basis, with their binding energies from PySCF's G₀W₀ (density-fitted, by analytic continuation), and with no level moved. Each estimates a band of the photoelectron spectrum, without spin–orbit coupling, though beyond about 20 eV a real band often breaks up into satellites. Levels that DFT puts deeper than 40 eV only keep DFT's energies, and are marked so. A level's make-up is Löwdin's, in the free atoms' orbitals. Each spin has levels of its own, which only roughly stand for the ion's multiplets.", "dipole_and_polarisability": "ωB97M-V without its VV10 term, in PySCF, with all electrons in x2c-TZVPPall and diffuse functions. The polarisability is the electronic part alone, from the dipole in small static fields."}, "checks_against_measurements": ["On 1 measured peak cross section of a transition metal's compound, BEB on Hartree–Fock's levels is off by 0.30 Å² (2.0%), but that is too few to judge. BEB on G₀W₀'s levels is off by 9.7%.", "The rates, and the cross sections away from the peak, aren't checked.", "On 23 measured first photoelectron bands of transition metals' compounds (mostly closed shells), G₀W₀ is off by a mean of 0.25 eV (2.6%) and at most 0.7 eV, which passes the limit of 5% that was set beforehand. Their deeper levels aren't checked.", "On 16 measured polarisabilities (of hydrides, halides, three metallocenes and OsO4), ωB97M-V is off by a mean of 0.31 Å³ (3.6%), which passes the limit of 6% that was set beforehand, as do its trends. It had no case like this one, so this counts as unchecked."], "vertical_ionisation_energy_eV": {"ωB97M-V": 6.68, "PBE0-D3(BJ)": 6.55, "r²SCAN-D4": 6.3, "B2GP-PLYP-D3(BJ)": 6.35, "CCSD(T)": 6.48}, "Hartree–Fock_orbitals_[binding_eV,kinetic_eV,electrons]": [[10.3, 38.3, 4], [10.3, 86.7, 1, "moved to the ionisation energy"], [10.5, 39.9, 2], [13.8, 47.9, 4], [14.6, 41.0, 1], [15.1, 51.3, 1], [16.6, 35.4, 2], [16.9, 34.3, 4], [29.3, 50.4, 6], [47.8, 66.5, 1], [49.2, 64.9, 2], [50.9, 65.6, 3], [79.2, 37.2, 1], [81.0, 37.3, 1], [421.9, 601.9, 6]], "BEB_cross_section_Å²": {"8 eV": 0.106, "10 eV": 0.266, "12 eV": 0.934, "15 eV": 2.18, "20 eV": 4.61, "30 eV": 8.01, "50 eV": 10.9, "70 eV": 11.6, "100 eV": 11.5, "200 eV": 9.35, "500 eV": 5.62, "1000 eV": 3.44}, "its_peak": {"eV": 78, "Å²": 11.7}, "BEB_rate_coefficient_for_Maxwellian_electrons_m³_per_s": {"kT = 2 eV": {"value": 5.4e-16, "with_the_methods'_highest_and_lowest_ionisation_energies": [5.4e-16, 6.2e-16]}, "kT = 3 eV": {"value": 3.3e-15, "with_the_methods'_highest_and_lowest_ionisation_energies": [3.3e-15, 3.5e-15]}, "kT = 5 eV": {"value": 1.8e-14, "with_the_methods'_highest_and_lowest_ionisation_energies": [1.8e-14, 1.9e-14]}, "kT = 10 eV": {"value": 8.4e-14, "with_the_methods'_highest_and_lowest_ionisation_energies": [8.4e-14, 8.6e-14]}}, "on_G₀W₀'s_levels": {"G₀W₀_levels_[binding_eV,kinetic_eV,electrons,make-up]": [[6.7, 84.0, 1, "76% Ti 3d"], [9.4, 38.6, 2, "98% N 2p"], [9.6, 43.0, 4, "83% N 2p"], [12.5, 51.6, 4, "72% N 2p"], [13.2, 44.4, 2, "70% N 2p"], [15.9, 35.8, 6, "64% N 2p, 32% H 1s"], [25.5, 51.2, 6, "62% N 2s, 30% H 1s"], [42.0, 65.7, 1, "100% Ti 3p", "DFT's"], [43.3, 64.7, 5, "98% Ti 3p", "DFT's"], [68.4, 36.8, 2, "97% Ti 3s", "DFT's"], [390.9, 601.4, 6, "100% N 1s", "DFT's"]], "BEB_cross_section_Å²": {"8 eV": 0.105, "10 eV": 0.455, "12 eV": 1.38, "15 eV": 3.01, "20 eV": 5.81, "30 eV": 9.51, "50 eV": 12.5, "70 eV": 13.3, "100 eV": 13.0, "200 eV": 10.5, "500 eV": 6.25, "1000 eV": 3.81}, "its_peak": {"eV": 76, "Å²": 13.3}, "BEB_rate_coefficient_for_Maxwellian_electrons_m³_per_s": {"kT = 2 eV": 7.4e-16, "kT = 3 eV": 4.4e-15, "kT = 5 eV": 2.3e-14, "kT = 10 eV": 1e-13}, "agreement": "Its first level, at 6.71 eV, is within 1% of ωB97M-V's vertical ionisation energy. Its peak is 14% above that on Hartree–Fock's levels, and its rate at kT = 3 eV is 35% above theirs."}, "in_ωB97M-V": {"dipole_moment_D": 0.0, "mean_polarisability_Å³": 10.2}, "atoms_in_ωB97X-D3(BJ)_Å": "Ti 0.000 0.000 0.000; N -1.195 -0.688 1.329; H -1.156 -0.491 2.321; H -1.975 -1.310 1.160; N -0.234 -0.481 -1.839; H 0.343 -0.172 -2.611; H -0.956 -1.088 -2.206; N 1.428 1.170 0.510; H 1.633 1.480 1.451; H 2.108 1.583 -0.115", "run_times": ["ωB97X-D3(BJ) relaxations of a neutral species, with its vibrations, and its single points in four functionals and with spin–orbit coupling, and its ions at that structure, its Hartree–Fock orbitals and its dipole in small fields, in PySCF (10 atoms): 827 s on 4 vCPUs (AMD EPYC).", "ωB97X-D3(BJ) single points of a neutral and its cation, with the neutral's Hartree–Fock orbitals and G0W0 levels, in PySCF (10 atoms): 83 s on 4 vCPUs (Intel Xeon)."]}